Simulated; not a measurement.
{"formula": "Mn3PdAl4", "space_group": "Pmmm", "property": "Bader charges", "method": {"name": "r²SCAN, with Bader's analysis of the density", "program": "our DFT code", "known_error": "In our tests on over 100 crystals, our DFT code's and VASP's mean charges of an element differed by 0.01 e in the median, and by about 0.3 e at most, in perchlorates, where our DFT code's match a calculation with all the electrons."}, "notes": ["Sites are numbered by element in the order of the structure's list, and are given only where an element's atoms differ by 0.05 e or more.", "A Bader charge is not an oxidation state: in a salt it's usually smaller, and in an alloy it also counts how the atoms share the space.", "Our own script averages the atoms' charges, and gives any maximum of the density on a bond between two like atoms of a non-metal or metalloid to those atoms.", "Electrons between the atoms, as in an electride, count as an atom's unless the density has a maximum there.", "The remaining notes are on the crystal's structure and ground state.", "r²SCAN can give a metal moments that are too large, or that the real one lacks, and can choose the wrong order.", "r²SCAN's large moments on Mn made several metals' volumes over 5% too large in our tests."], "values": {"mean_charges_e": {"Mn": -0.5, "Pd": -2.08, "Al": 0.9}, "charges_of_unlike_sites_e": {"Mn1": -0.55, "Mn2": -0.48, "Al1": 0.73, "Al2": 1.09, "Al3": 0.88}, "mean_basin_volumes_Å3": {"Mn": 15.7, "Pd": 22.9, "Al": 10.4}}, "structure": {"cell": {"a": 3.421, "b": 4.029, "c": 8.098}, "sites": [["Mn", "1a", 0, 0, 0], ["Mn", "2r", 0, 0.5, 0.2443], ["Pd", "1c", 0, 0, 0.5], ["Al", "1f", 0.5, 0.5, 0], ["Al", "1h", 0.5, 0.5, 0.5], ["Al", "2s", 0.5, 0, 0.2483]], "relaxed_in": "r²SCAN", "starting_structure": "a calculated one from the Alexandria database"}, "ground_state": {"method": "r²SCAN", "program": "our DFT code", "energy_above_hull_meV_per_atom": 38, "magnetic_order": "antiferromagnetic"}, "run_times": {"this_property": ["Our DFT code, r²SCAN single point with Bader charges (16 atoms, 360 k-points, spin-polarised): 52 s on 16 vCPUs (AMD EPYC)."]}}